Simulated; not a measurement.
{"formula": "NdMnPO", "space_group": "P4/nmm", "property": "surface energy and band edges", "of": {"face": "(1 0 1)", "termination": "P, with MnO at 0.58 Å beneath it as cut"}, "method": {"name": "r²SCAN on a slab, with HSE06 for the band edges that are marked so", "program": "our DFT code", "known_error": "Magnets with a gap are untested, and on ten faces of other crystals ionisation energies were on average 0.8 eV too low in r²SCAN and 0.4 eV off in HSE06, and up to 1.7 and 1.1 too low."}, "notes": ["The slab was started in the crystal's magnetic order, and no other was tried at the face.", "The band edges are the crystal's own, and leave out the face's states in the gap.", "The moments are sizes, for each element's outermost atoms, however deep those lie. Each is within a sphere whose radius is about 0.4 of its atom's shortest bond, so a change in that bond at the face changes the value by that alone.", "The cut breaks 10.4 Nd–P (3.35 Å), 5.2 Mn–P (2.43 Å) and 5.2 Nd–O (2.33 Å) bonds per nm², besides 5.2 Mn–Mn (2.83 Å) contacts, for the two new faces together.", "The slab's atoms weren't shaken in DFT, so any distortion that orders the orbitals at the face may have been missed. In our tests with a U on six faces whose ions have a choice of orbitals, shaking lowered two surface energies, by 12 and 23%.", "The band edges leave out the 4f levels of Nd, which may really lie in the gap and set the ionisation energy or the affinity.", "The slab is bare and stoichiometric. A learned potential (PET-OMat) chose its cut and starting positions, from which r²SCAN relaxed it, with its middle held. A reconstruction may have been missed.", "The remaining notes are on the crystal's structure and ground state.", "Nd is calculated as trivalent, with its 4f electrons held in the core, so their moment and levels are left out. Its PAW file is pslibrary's, regenerated with an added f projector that was set by agreement with VASP.", "r²SCAN can choose the wrong magnetic order, or give one to a crystal that really has none."], "caution": "The crystal's structure or ground state is in some doubt; see the notes after the results.", "values": {"surface_energy_J_per_m2": 1.19, "ionisation_energy_eV": 4.62, "electron_affinity_eV": 3.77, "ionisation_energy_hse06_eV": 5.17, "electron_affinity_hse06_eV": 3.46, "gap_at_face_eV": 0.59, "filled_surface_states_above_valence_top_eV": 0.26, "tensile_surface_stress_averaged_over_directions_N_per_m": 0.9, "outer_atoms_move_out_from_slab_middle_A": {"P": -0.1}, "moment_within_spheres_of_topmost_atoms_μB": {"Mn": 3.81}, "their_moment_within_spheres_in_the_crystal_μB": {"Mn": 3.67}}, "structure": {"origin_choice": 2, "cell": {"a": 4.005, "c": 8.728}, "sites": [["Nd", "2c", 0.25, 0.25, 0.3634], ["Mn", "2a", 0.75, 0.25, 0], ["P", "2c", 0.25, 0.25, 0.8416], ["O", "2b", 0.75, 0.25, 0.5]], "relaxed_in": "r²SCAN", "starting_structure": "a calculated one from the Materials Project", "slab": {"atoms": 40, "thickness_A": 18.2, "surface_cell": {"a": 4.01, "b": 9.6, "gamma": 90.0}}}, "ground_state": {"method": "r²SCAN", "program": "our DFT code", "energy_above_hull_meV_per_atom": 0, "magnetic_order_without_4f_moments": "antiferromagnetic"}, "notes_on_the_results": {"notes": ["The remaining notes are on the crystal's structure and ground state.", "Without a U, the gap in r²SCAN of a compound with moments on an open d shell can be several times too narrow."]}, "run_times": {"this_property": ["The learned potential PET-OMat, first guess at the structure, which DFT may not use (8 atoms): 9 s on 4 vCPUs (AMD EPYC).", "The learned potential PET-OMat, screening and relaxations of candidate slabs, 3 runs (at most 96 atoms): from 37 s (1 face) to 4.4 min (13 faces) on 16 vCPUs, summing to 5.8 min.", "Our DFT code, r²SCAN relaxation in a fixed cell, 7 runs (spin-polarised, cell with vacuum): from 22 s (24 atoms, 81 k-points, 2 steps) to 67 s (40 atoms, 18 k-points, 4 steps) on 16 vCPUs, summing to 5.6 min.", "Our DFT code, r²SCAN single point, 10 runs (spin-polarised): from 11 s (8 atoms, 1,568 k-points) to 2.3 min (24 atoms, 196 k-points, cell with vacuum) on 16 vCPUs, summing to 8.4 min.", "Our DFT code, r²SCAN single point, 5 runs (spin-polarised): from 32 s (8 atoms, 196 k-points) to 62 s (8 atoms, 252 k-points) on 4 vCPUs (Intel Xeon), summing to 3.7 min.", "Our DFT code, r²SCAN single point with band energies, 2 runs (21 k-points, bands at 21 k-points, spin-polarised, cell with vacuum): 62 s (40 atoms) and 3.1 min (48 atoms) on 16 vCPUs.", "Our DFT code, r²SCAN single point with band energies, 2 runs (8 atoms, bands at 1 k-point, spin-polarised): 10 s (75 k-points) and 16 s (128 k-points) on 4 vCPUs (Intel Xeon).", "Our DFT code, HSE06 single point with band energies, 2 runs (8 atoms, 75 k-points, spin-polarised): 43 s (bands at 1 k-point) and 2.2 min (bands at 4 k-points) on 16 vCPUs.", "Our DFT code, HSE06 single point, 3 runs (spin-polarised, cell with vacuum): from 12 min (16 atoms, 25 k-points) to 24 min (24 atoms, 8 k-points) on 16 vCPUs, summing to 60 min.", "Together these used 23 vCPU-hours.", "These runs were for 4 cuts of its faces together."]}}